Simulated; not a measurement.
{"formula": "CuAsS", "space_group": "Pnma", "property": "dilute substitutional solute", "of": {"solute": "N", "on_the_site_of": "S"}, "method": {"name": "r²SCAN supercell, relaxed in a fixed cell and corrected for its strain", "program": "dft", "known_error": "In pure non-magnetic metals, plain r²SCAN missed 22 measured heats of solution by 0.13 eV on average and up to 0.5, 32 changes of volume by 0.6 Å³ and up to 3.8, with transition metals' the worst, and 18 bindings with a vacancy by 0.07 eV and up to 0.2, and all three heats at saturation were 0.3 to 0.7 eV too high; no compound was checked."}, "notes": ["One atom of N took the place of one of S in a supercell of 48 atoms that repeats every 9.3 Å, and the atoms were relaxed in the fixed cell.", "The remaining notes are on the crystal's structure and ground state.", "r²SCAN puts Cu's and Ag's filled d levels too high, so such a compound's gap is typically 0.6 to 1.1 eV too narrow, and can close."], "caution": "Some of these results are doubtful; see the notes after them.", "structure": {"cell": {"a": 11.34, "b": 3.77, "c": 5.41}, "sites": [["Cu", "4c", 0.1741, 0.25, 0.0672], ["As", "4c", 0.0134, 0.25, 0.3487], ["S", "4c", 0.3318, 0.25, 0.3273]], "relaxed_in": "r²SCAN", "starting_structure": "a measured one from the Crystallography Open Database"}, "values": {"replaces": "S", "heat_of_solution_from_its_element_eV": 1.24, "chemical_potential_of_the_replaced_atom_for_that_heat_from_its_element_eV": -0.7, "heat_of_solution_at_saturation_eV": 1.24, "change_of_volume_Å3_per_solute_atom": -16.1}, "ground_state": {"method": "r²SCAN", "program": "dft", "energy_above_hull_meV_per_atom": 0, "magnetic_order": "none"}, "notes_on_the_results": {"notes": ["Its heat of solution on S is 1.24 eV, counted from N₂ molecules. That is for the growth of the host that favours the solute most, with a chemical potential, counted from the element at 0 K, of −0.70 eV for S, in equilibrium with elemental Cu and solid CuAs₁₀ (structure by analogy). None of the compounds of N that were calculated would form first in that growth, so the heat at saturation is the same. The higher the heat at saturation, the less dissolves there. The other elements' sites weren't calculated, and may be cheaper.", "Relaxing moves the nearest atoms: 1 As by 0.31 Å inwards; 3 Cu by 0.36 Å inwards. The N ends 0.15 Å off the site, and as nearest neighbours has 1 As at 1.81 Å and 3 Cu at 1.97 Å. By the cell's stress and the host's bulk modulus, each atom of N would shrink the crystal by 16.1 Å³, or 83% of a mean atom's volume. For the fixed cell's strain, 0.05 eV has been taken off its energy there. For a large misfit, larger cells changed the heats by up to 0.2 eV in our three tests, and may change them by more. This state has no moments, and no run started with one on the solute.", "No site between the atoms was calculated. The cell was relaxed again after the N had been pushed 0.3 Å off its place, so that no symmetry could hold it. That gained no more than 0.02 eV. A lower form may still have been missed. Zero-point motion and the entropy of vibrations are left out.", "Only the neutral solute was calculated. The host's bands only touch or overlap slightly, so the real crystal may have a gap, and a charged solute may then cost less."]}, "run_times": {"this_property": ["Choice of a supercell: 2 s on 16 vCPUs (Intel Xeon).", "r²SCAN single point (12 atoms, 720 k-points): 18 s on 16 vCPUs (AMD EPYC).", "r²SCAN single point, 4 runs: from 13 s (12 atoms, 720 k-points) to 2.3 min (48 atoms, 180 k-points) on 16 vCPUs (AMD EPYC), summing to 3.6 min.", "r²SCAN relaxation in a fixed cell, 3 runs (48 atoms, 16 k-points): from 31 s (5 steps) to 71 s (6 steps) on 16 vCPUs (AMD EPYC), summing to 2.5 min.", "Together these used 1.7 vCPU-hours.", "Its runs, timed or not, include those on the perfect crystal, but not any shared ones behind its elements' energies and its competing phases."]}}